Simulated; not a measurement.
{"formula": "CrRhPt2", "space_group": "I-4m2", "property": "electric field gradients and quadrupole couplings", "method": {"name": "r²SCAN", "program": "dft", "known_error": "These runs use the DFT code's usual PAW data, as the ground state did."}, "notes": ["The gradients are for atoms at rest. Vzz is the tensor's principal value of largest size. A coupling is the size of eQVzz/h, for the isotope's tabulated quadrupole moment Q (Stone, IAEA, INDC(NDS)-0833, 2021). A site's number counts its element's sites in the structure's order.", "Spin–orbit coupling is left out, which can move the gradients at and beside Pt. In our tests it moved some heavy elements' by next to nothing, and Bi's in Bi₂Se₃ by over half.", "The gradients are those of the magnetic state, whose order, uneven filling of the orbitals or slight distortion can give a site a gradient or an asymmetry that the structure's symmetry forbids. Where it makes a site's atoms differ, the largest is given. An NQR line leaves out the hyperfine field of that order, which would split it.", "The remaining notes are on the crystal's structure and ground state.", "r²SCAN puts the magnetic metals Cr, Fe and Co too low in energy beside many of their compounds, so one that has been made can seem unstable, most of all where that element is among its competing phases.", "r²SCAN can give a metal moments that are too large, or that the real one lacks, and can choose the wrong order."], "caution": "Some of these results are doubtful; see the notes after them.", "structure": {"cell": {"a": 3.844, "c": 7.798}, "sites": [["Cr", "2a", 0, 0, 0], ["Rh", "2c", 0, 0.5, 0.25], ["Pt", "2b", 0, 0, 0.5], ["Pt", "2d", 0, 0.5, 0.75]], "relaxed_in": "r²SCAN", "starting_structure": "a calculated one from the Alexandria database"}, "values": {"sites": {"Cr": {"Vzz_1e21_V_per_m2": 0.21, "asymmetry": 0.0, "isotope": "53Cr", "quadrupole_coupling_size_MHz": 0.751, "highest_NQR_line_MHz": 0.376}, "Rh": {"Vzz_1e21_V_per_m2": 1.11, "asymmetry": 0.0}, "Pt1": {"Vzz_1e21_V_per_m2": -9.65, "asymmetry": 0.0, "Vzz_axis": "along c"}, "Pt2": {"Vzz_1e21_V_per_m2": 2.22, "asymmetry": 0.0, "Vzz_axis": "along c"}}}, "ground_state": {"method": "r²SCAN", "program": "dft", "energy_above_hull_meV_per_atom": 53, "magnetic_order": "antiferromagnetic"}, "notes_on_the_results": {"notes": ["By Löwdin's projections in the DFT code, Pt1's d orbitals hold 8.93 electrons, and dxy + dx²−y² − (dxz + dyz)/2 − dz² is +0.02, with z along the axis of Vzz; Pt2's d orbitals hold 8.91 electrons, and dxy + dx²−y² − (dxz + dyz)/2 − dz² is −0.02, with z along the axis of Vzz. These counts move charge from anions to cations, so they compare only between sites with like neighbours, and to about 0.03 electron. A positive imbalance makes Vzz more positive, but uneven p orbitals, which aren't counted, often outweigh it.", "The gradient at Pt1 and Pt2 is what is left of large parts that cancel.", "At Cr and Rh, a coarser mesh of k-points may change the gradient by up to a quarter, or by 0.04 × 10²¹ V/m² where it is small.", "We haven't compared a gradient at Pt1 and Pt2 with measurement, so the known error doesn't cover it.", "The remaining notes are on the crystal's structure and ground state.", "Another structure of this formula, one from OQMD in space group P4/mmm, lies 31 meV per atom below the crystal."]}, "run_times": {"this_property": ["r²SCAN single point with electric field gradients (8 atoms, 3,388 k-points, spin-polarised): 2.0 min on 16 vCPUs (Intel Xeon).", "r²SCAN single point with electric field gradients on a coarser k-mesh as a check (8 atoms, 1,568 k-points, spin-polarised): 4.1 min on 4 vCPUs (Intel Xeon).", "r²SCAN single point (8 atoms, 810 k-points, spin-polarised): 95 s on 4 vCPUs (Intel Xeon).", "Together these used 54 vCPU-minutes."]}}